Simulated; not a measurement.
{"formula": "CuP2", "space_group": "P2_1/c", "property": "surface energy and band edges", "of": {"face": "(1 0 -1)", "termination": "Cu, with P at 0.28 Å beneath it as cut"}, "method": {"name": "r²SCAN on a slab", "program": "dft"}, "notes": ["The cut breaks 11.1 Cu–P (2.25 to 2.31 Å) and 5.6 P–P (2.22 Å) bonds per nm², for the two new faces together.", "The slab is bare and stoichiometric. A learned potential (PET-OMat) chose its cut and starting positions, from which r²SCAN relaxed it."], "caution": "Some of these results are doubtful; see the notes after them.", "values": {"surface_energy_J_per_m2": null, "ionisation_energy_eV": null, "electron_affinity_eV": null}, "structure": {"cell": {"a": 5.769, "b": 4.793, "c": 7.506, "beta": 112.53}, "sites": [["Cu", "4e", 0.1459, 0.0398, 0.42], ["P", "4e", 0.2448, 0.7202, 0.6996], ["P", "4e", 0.4072, 0.1164, 0.0807]], "relaxed_in": "r²SCAN", "starting_structure": "a measured one from the Crystallography Open Database", "slab": {"atoms": 24, "thickness_A": 10.6, "surface_cell": {"a": 4.79, "b": 7.51, "gamma": 90.0}}}, "ground_state": {"method": "r²SCAN", "program": "dft", "energy_above_hull_meV_per_atom": 0, "magnetic_order": "none"}, "notes_on_the_results": {"notes": ["More than 3.5 Å below the face, neighbouring atoms move 0.6 Å against each other as the slab relaxes, so it may no longer be a piece of this crystal. So its figures are unreliable, and none is given as a value.", "The remaining notes are on the crystal's structure and ground state.", "At its size, the gap in r²SCAN is typically 20 to 40% too narrow, by our tests, and can be under half the real one."], "on_the_method": {"known_error": "None applies, since it gives no value."}}, "run_times": {"this_property": ["The learned potential PET-OMat, first guess at the structure, which DFT may not use (12 atoms): 8 s on 4 vCPUs (Intel Xeon).", "The learned potential PET-OMat, screening and relaxations of candidate slabs, 3 runs (at most 128 atoms): from 59 s (1 face) to 5.2 min (12 faces) on 16 vCPUs (AMD EPYC), summing to 7.2 min.", "r²SCAN relaxation in a fixed cell, 9 runs (cell with vacuum): from 13 s (24 atoms, 12 k-points, 5 steps) to 59 s (36 atoms, 40 k-points, 7 steps) on 16 vCPUs, summing to 4.1 min.", "r²SCAN single point, 4 runs: from 11 s (12 atoms, 75 k-points) to 21 s (24 atoms, 15 k-points, cell with vacuum) on 4 vCPUs (AMD EPYC), summing to 65 s.", "r²SCAN single point, 9 runs: from 10 s (36 atoms, 15 k-points, cell with vacuum) to 71 s (36 atoms, 120 k-points, cell with vacuum) on 16 vCPUs (AMD EPYC), summing to 5.1 min.", "r²SCAN single point with band energies (36 atoms, 15 k-points, bands at 22 k-points, cell with vacuum): 35 s on 16 vCPUs (AMD EPYC).", "r²SCAN single point with band energies, 2 runs (12 atoms, bands at 1 k-point): 8 s (50 k-points) and 11 s (80 k-points) on 4 vCPUs (AMD EPYC).", "HSE06 single point with band energies (12 atoms, 80 k-points, bands at 9 k-points): 40 s on 16 vCPUs (AMD EPYC).", "HSE06 single point, 2 runs (24 atoms, cell with vacuum): 2.2 min (6 k-points) and 14 min (20 k-points) on 16 vCPUs (AMD EPYC).", "Together these used 9.2 vCPU-hours.", "These runs were for 4 cuts of its faces together."]}}